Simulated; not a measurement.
{"formula": "Ca(BH4)2", "space_group": "Fddd", "property": "surface energy and band edges", "of": {"face": "(0 0 1)", "termination": "2 H, with BH2 at 0.68 Å beneath it as cut"}, "method": {"name": "r²SCAN on a slab, with HSE06 for the band edges that are marked so", "program": "dft", "known_error": "In our tests on ten faces, ionisation energies were on average 0.4 eV off in HSE06 and 0.8 in r²SCAN, and up to 1.1 and 1.7 too low (MgO), and seven faces' affinities 0.3 and 0.4 eV off on average, and up to 0.9 and 1.2; the surface energy is untested."}, "notes": ["The band edges are the crystal's own, and leave out the face's states in the gap.", "The cut breaks 12.4 Ca–H (2.42 Å) bonds per nm², for the two new faces together.", "The slab is bare and stoichiometric. A learned potential (PET-OMat) chose its cut and starting positions, from which r²SCAN relaxed it, with its middle held. A reconstruction may have been missed.", "The remaining notes are on the crystal's structure and ground state.", "The gap in r²SCAN is typically 20 to 30% too narrow, by our tests."], "structure": {"origin_choice": 2, "cell": {"a": 7.356, "b": 8.741, "c": 12.969}, "sites": [["Ca", "8a", 0.125, 0.125, 0.125], ["B", "16g", 0.125, 0.125, 0.3487], ["H", "32h", 0.0118, 0.3779, 0.5449], ["H", "32h", 0.1109, 0.0125, 0.4031]], "relaxed_in": "r²SCAN", "starting_structure": "a calculated one from the Materials Project", "slab": {"atoms": 66, "thickness_A": 19.5, "surface_cell": {"a": 5.71, "b": 5.71, "gamma": 99.8}}}, "values": {"surface_energy_J_per_m2": 0.21, "ionisation_energy_eV": 7.81, "electron_affinity_eV": 2.43, "ionisation_energy_hse06_eV": 8.35, "electron_affinity_hse06_eV": 2.07, "gap_at_face_eV": 5.12, "filled_surface_states_above_valence_top_eV": 0.26, "tensile_surface_stress_averaged_over_directions_N_per_m": 0.8, "outer_atoms_move_out_from_slab_middle_A": {"H": 0.06}}, "ground_state": {"method": "r²SCAN", "program": "dft", "energy_above_hull_meV_per_atom": 0, "magnetic_order": "none"}, "run_times": {"this_property": ["The learned potential PET-OMat, first guess at the structure, which DFT may not use (22 atoms): 9 s on 4 vCPUs (AMD EPYC).", "The learned potential PET-OMat, screening and relaxations of candidate slabs, 3 runs (at most 128 atoms): from 2.5 min (1 face) to 13 min (12 faces) on 16 vCPUs (AMD EPYC), summing to 22 min.", "r²SCAN relaxation in a fixed cell, 8 runs (9 k-points, cell with vacuum): from 9 s (44 atoms, 4 steps) to 31 s (110 atoms, 6 steps) on 16 vCPUs (AMD EPYC), summing to 2.5 min.", "r²SCAN single point, 10 runs (cell with vacuum): from 5 s (44 atoms, 6 k-points) to 20 s (110 atoms, 9 k-points) on 16 vCPUs (AMD EPYC), summing to 1.8 min.", "r²SCAN single point, 5 runs: from 8 s (22 atoms, 4×4×4 k-mesh) to 22 s (66 atoms, 4 k-points, cell with vacuum) on 4 vCPUs (AMD EPYC), summing to 63 s.", "r²SCAN single point with band energies, 4 runs (cell with vacuum): from 32 s (66 atoms, 16 k-points, bands at 38 k-points) to 34 s (110 atoms, 9 k-points, bands at 16 k-points) on 16 vCPUs (AMD EPYC), summing to 2.2 min.", "r²SCAN single point with band energies, 2 runs (22 atoms, bands at 1 k-point): 6 s (32 k-points) and 6 s (45 k-points) on 4 vCPUs (AMD EPYC).", "HSE06 single point, 5 runs: from 7 s (22 atoms, 32 k-points) to 33 s (66 atoms, 4 k-points, cell with vacuum) on 16 vCPUs (AMD EPYC), summing to 2.0 min.", "Together these used 8.2 vCPU-hours.", "These runs were for 4 cuts of its faces together."]}}